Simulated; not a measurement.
{"formula": "CdTe", "space_group": "F-43m", "property": "the optical frequencies, with the atoms that move in each", "method": {"name": "lattice dynamics at Γ, starting from the crystal as relaxed in r²SCAN", "program": "our DFT code", "run_in": "r²SCAN", "as_run": ["Our DFT code calculated the vibrations at Γ by perturbation theory in r²SCAN, for the relaxed crystal."], "in_general": "The harmonic frequencies at the zone centre of the primitive cell are calculated in the ground state's own method and magnetic order, for a metal or an insulator. They leave out the longitudinal shift, anharmonicity and the rest of the zone, so they can't show that a crystal is stable. Against 15 or more crystals' measurements, r²SCAN's and HSE06's highest frequency was typically 2 or 3% off, more if soft. Our DFT code gives the force constants, or VASP the forces on displaced atoms, from which our own scripts take them. The scripts impose the crystal's symmetry and the acoustic sum rule, and find the modes."}, "notes": ["Our DFT code calculated the vibrations at Γ by perturbation theory in r²SCAN, for the relaxed crystal."], "structure": {"cell": {"a": 6.558}, "sites": [["Cd", "4a", 0, 0, 0], ["Te", "4c", 0.25, 0.25, 0.25]], "relaxed_in": "r²SCAN", "starting_structure": "a measured one from the Crystallography Open Database"}, "values": {"lowest_optical_vibration_at_Γ_in_cm⁻¹": 136, "highest_vibration_at_Γ_without_the_longitudinal_shift_in_cm⁻¹": 136}, "notes_on_the_results": {"notes": ["Optical vibrations at Γ in cm⁻¹: 136 (×3). Its kinetic energy is 53% Cd and 47% Te. In a polar crystal these are the transverse frequencies.", "Each element's frequency in cm⁻¹, if one of its atoms moved in every primitive cell, all in step, with the other atoms held, as a root mean square over sites and directions: Cd 99 and Te 93. The root mean square of all the frequencies at Γ, with the three acoustic ones as zero, is 96 cm⁻¹."]}, "run_times": {"this_calculation": ["Our DFT code, r²SCAN DFPT Γ-point phonons with their ground state (2 atoms, 7×7×7 k-mesh): 25 s on 4 vCPUs (Intel Xeon)."]}}